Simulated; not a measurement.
{"material": "amorphous SiO₂/largely crystalline HfO₂ with an oxide layer of 75% Nb and 25% Ta", "family": "dipole layers between amorphous silica and largely crystalline hafnia", "design": {"dopant": "Ta", "codopant": "Nb", "share": 75}, "added_cations_1e14_per_cm2": {"Nb": 5.44, "Ta": 1.81}, "method": "Learned potentials made this structure. NEP89 quenched the two films, and PET-MAD relaxed them, and then, with every mass set to 25 u, melted the middle of the stack at 5000 K, held it at 3200 K for 4.5 ps, cooled it to 1400 K in 9 ps and then to 100 K, and relaxed it. r²SCAN at 500 eV (PAW, Γ point, dipole correction) then relaxed it for up to 12 steps, towards 0.12 eV/Å. Atoms tagged 0 stayed where the potentials put them, and those tagged 2 moved as one body. The undoped stacks' and crystalline oxides' values were calculated beforehand in the DFT code, with the same PAW files. A threshold shift is the vacuum step of a blank, which is the same stack with a layer of HfO₂, less this stack's.", "check_against_measurements": "This method missed its check: for six elements, differences between mean shifts were 0.32 V off, where 0.25 was allowed and predicting no change gives 0.44. That supports a large change's direction, and not its size. The other quantities are unchecked. No measured shift was compared for Nb.", "limits": "There is no silicon channel, gate metal or fixed charge, and the layer was put at the interface by hand. The potentials have no explicit long-range electrostatics. PET-MAD's energies favour large dipoles more than r²SCAN's do, so it probably exaggerates differences between layers. The slab's free faces can set its gap. The melt's height is fixed by an assumed volume for each oxide, which the added thickness mostly repeats.", "note": "This is one small glass. Its step scatters from glass to glass by 0.6 to 1.2 V, depending on the layer, so only the mean of many is a prediction. A state's shares are as the DFT code divides it among the atoms, and another division would give other shares.", "zero_of_the_shifts": "The blank only adds HfO₂ to HfO₂, which should shift nothing, yet its vacuum step lies 0.26 ± 0.05 V from that of the stack with no layer, for an unknown cause. So the zero of these shifts is unsure by about that much, and those from the blank were mostly more negative than the measured ones.", "threshold_shift_of_all_cells_V": {"mean": -0.292, "standard_error": 0.065, "cells": 128, "mean_from_the_stack_with_no_layer": -0.027}, "r2SCAN": {"vacuum_step_hafnia_less_silica_eV": -0.568, "slab_gap_eV": 3.206, "highest_filled_state_shares": {"Si": 0.0, "O": 0.95, "Hf": 0.04, "Nb": 0.01, "Ta": 0.0}, "lowest_empty_state_shares": {"Si": 0.0, "O": 0.31, "Hf": 0.04, "Nb": 0.62, "Ta": 0.02}, "threshold_shift_V": -0.053, "largest_force_left_eV_per_angstrom": 0.062, "dopants": {"Nb": {"effective_coordination_number": 5.15, "oxygen_bond_angstrom": 1.956, "share_of_its_oxygens_on_Si": 0.23, "share_of_its_oxygens_on_Hf": 0.61}, "Ta": {"effective_coordination_number": 5.3, "oxygen_bond_angstrom": 1.933, "share_of_its_oxygens_on_Si": 0.18, "share_of_its_oxygens_on_Hf": 0.55}}, "Si_O_Si_bridges": 43, "oxygens_on_one_Si": 10, "O_O_bonds": 0}, "structure_from_the_learned_potentials": {"cell_angstrom": [10.5, 10.5, 30.0], "elements": "Si O O Si Si O O O O Si O O O Si O Si O Si O O O O Si O Si Si Si Si O O Si O O O Si Si Si Si O O O O Si O O O Si O O O O O O O O Si O O O O O O O O O Si O Si O Si O Si O O O Hf O O Hf O Hf Hf Hf O O Hf Hf O Hf O O O Hf O Hf O O O O O Hf Hf O O Hf O Hf O O O O O O Hf Hf O O Hf O O O O O Hf O Hf O O O Hf O Hf O O O Hf Hf O O Hf O O O O O O Nb O O O O O O Nb O O O Nb Nb O Ta Ta O O O Nb O Nb O O O O", "tags": "0111101011101010110111000111001100110100100001010011111111011110001000012122112121212112222112111121222122111121111221221211222222122112121121211111111111111111111111111111", "positions_angstrom": [[6.169, 8.598, 8.548], [1.865, 8.557, 11.139], [9.866, 3.098, 9.898], [8.929, 0.446, 11.571], [4.699, 6.831, 13.867], [3.147, 6.063, 6.789], [10.426, 4.016, 12.399], [7.966, 6.501, 6.046], [5.397, 8.282, 9.941], [7.73, 5.97, 11.685], [1.572, 2.508, 13.953], [3.481, 0.656, 8.209], [4.518, 5.326, 13.233], [1.668, 5.991, 7.48], [5.238, 7.848, 12.646], [1.436, 3.488, 6.18], [0.638, 7.984, 13.392], [1.026, 9.206, 12.395], [7.749, 8.847, 8.74], [1.376, 5.541, 13.81], [5.046, 1.249, 10.217], [0.646, 6.252, 11.205], [9.06, 3.06, 6.526], [9.16, 4.525, 7.17], [2.323, 1.757, 8.397], [9.321, 3.378, 11.399], [3.961, 4.945, 11.758], [1.127, 7.44, 10.18], [2.502, 4.258, 5.167], [5.231, 5.897, 5.389], [8.866, 7.866, 9.456], [8.91, 1.99, 12.114], [0.892, 1.212, 8.918], [1.892, 6.64, 8.959], [5.17, 7.244, 11.123], [7.944, 2.323, 15.818], [6.396, 6.218, 6.533], [1.62, 7.099, 14.326], [6.425, 4.864, 7.47], [9.197, 1.808, 7.559], [7.774, 6.049, 13.305], [5.918, 7.503, 7.389], [6.14, 3.351, 6.893], [2.119, 2.193, 6.844], [5.834, 2.175, 7.963], [2.973, 2.784, 9.475], [3.899, 4.96, 5.817], [4.805, 0.63, 13.51], [10.445, 3.09, 5.586], [4.702, 3.563, 6.144], [9.413, 9.502, 17.305], [2.011, 10.092, 13.321], [8.196, 4.496, 11.234], [5.696, 6.207, 17.78], [6.244, 6.045, 11.078], [3.969, 2.369, 10.715], [4.783, 3.709, 11.139], [9.013, 0.629, 9.947], [7.493, 2.953, 6.011], [2.441, 4.403, 11.771], [8.432, 7.223, 10.894], [10.381, 8.397, 9.708], [10.244, 10.115, 12.043], [9.209, 6.753, 8.377], [0.376, 6.528, 6.559], [5.028, 0.92, 8.628], [7.621, 10.221, 12.225], [9.854, 1.72, 9.042], [5.696, 10.062, 8.127], [9.309, 6.097, 6.929], [1.32, 4.409, 7.54], [1.093, 5.101, 12.236], [7.354, 10.166, 23.015], [3.12, 1.776, 11.926], [2.101, 2.43, 24.781], [5.605, 3.802, 23.305], [5.043, 2.118, 17.273], [1.199, 1.449, 18.689], [3.856, 6.385, 24.408], [1.86, 6.464, 20.744], [2.104, 3.8, 23.308], [2.974, 2.013, 17.377], [9.104, 9.052, 23.308], [5.717, 1.294, 20.283], [5.607, 5.24, 24.832], [7.723, 2.037, 20.665], [0.29, 7.88, 20.589], [7.353, 7.64, 22.824], [0.356, 6.387, 24.408], [0.351, 7.639, 22.824], [9.104, 7.681, 24.781], [0.288, 9.742, 19.642], [9.524, 0.538, 18.532], [5.606, 10.49, 24.831], [0.55, 3.635, 15.194], [4.057, 7.999, 16.597], [9.336, 6.647, 19.82], [9.097, 3.666, 21.185], [2.101, 7.68, 24.783], [2.144, 1.089, 20.972], [2.103, 9.051, 23.309], [7.356, 6.386, 24.407], [3.849, 7.639, 22.825], [9.561, 2.46, 15.695], [0.354, 1.137, 24.406], [0.354, 10.164, 23.018], [0.416, 2.487, 20.562], [7.407, 8.014, 18.573], [7.615, 1.414, 17.112], [3.192, 7.394, 14.117], [0.35, 2.388, 22.822], [7.683, 0.395, 19.326], [3.277, 8.6, 19.11], [8.864, 4.605, 19.216], [9.2, 7.568, 17.739], [9.104, 10.49, 24.831], [3.848, 2.388, 22.822], [5.599, 4.706, 19.293], [0.356, 4.916, 23.018], [2.105, 10.489, 24.832], [2.132, 8.96, 21.198], [5.602, 2.431, 24.777], [5.615, 8.468, 21.067], [3.784, 7.627, 20.778], [2.107, 5.238, 24.833], [3.855, 1.137, 24.406], [9.102, 2.431, 24.777], [3.855, 4.915, 23.018], [5.602, 7.681, 24.78], [9.105, 3.802, 23.306], [0.521, 4.403, 19.382], [7.355, 1.138, 24.404], [3.854, 10.164, 23.018], [9.498, 1.082, 20.848], [3.122, 1.14, 15.602], [5.604, 9.052, 23.307], [3.906, 2.259, 20.715], [7.35, 2.391, 22.821], [5.391, 3.651, 21.166], [7.441, 7.623, 20.578], [9.106, 5.24, 24.831], [9.022, 8.704, 21.238], [7.355, 4.917, 23.016], [1.982, 9.824, 17.484], [1.232, 7.309, 15.86], [5.672, 9.659, 17.696], [2.874, 1.164, 13.74], [9.422, 2.6, 18.913], [4.203, 5.82, 20.222], [1.815, 3.485, 16.638], [7.883, 7.339, 16.081], [7.352, 1.477, 14.539], [2.212, 3.63, 21.161], [7.942, 5.612, 15.222], [8.8, 5.467, 17.432], [3.737, 0.836, 18.99], [9.665, 5.184, 14.991], [2.313, 7.99, 17.355], [2.275, 5.06, 19.518], [0.665, 7.581, 18.467], [2.142, 10.261, 19.536], [6.497, 0.003, 13.814], [3.64, 3.545, 19.01], [5.71, 6.646, 15.102], [3.817, 6.362, 10.94], [5.98, 0.84, 18.304], [6.353, 9.269, 15.106], [5.95, 7.804, 16.867], [2.666, 6.048, 18.03], [7.095, 5.689, 20.172], [7.311, 3.851, 15.646], [7.106, 3.364, 19.132]]}, "structure_after_r2SCAN": {"cell_angstrom": [10.5, 10.5, 30.0], "elements": "Si O O Si Si O O O O Si O O O Si O Si O Si O O O O Si O Si Si Si Si O O Si O O O Si Si Si Si O O O O Si O O O Si O O O O O O O O Si O O O O O O O O O Si O Si O Si O Si O O O Hf O O Hf O Hf Hf Hf O O Hf Hf O Hf O O O Hf O Hf O O O O O Hf Hf O O Hf O Hf O O O O O O Hf Hf O O Hf O O O O O Hf O Hf O O O Hf O Hf O O O Hf Hf O O Hf O O O O O O Nb O O O O O O Nb O O O Nb Nb O Ta Ta O O O Nb O Nb O O O O", "tags": "0111101011101010110111000111001100110100100001010011111111011110001000012122112121212112222112111121222122111121111221221211222222122112121121211111111111111111111111111111", "positions_angstrom": [[6.169, 8.598, 8.548], [1.904, 8.676, 11.061], [9.869, 3.129, 9.861], [8.968, 0.545, 11.576], [4.699, 6.947, 13.84], [3.147, 6.063, 6.789], [10.441, 4.141, 12.363], [7.966, 6.501, 6.046], [5.374, 8.333, 9.921], [7.757, 6.072, 11.685], [1.47, 2.573, 13.887], [3.481, 0.656, 8.209], [4.552, 5.424, 13.224], [1.668, 5.991, 7.48], [5.216, 7.942, 12.604], [1.436, 3.488, 6.18], [0.65, 8.097, 13.278], [1.095, 9.337, 12.34], [7.749, 8.847, 8.74], [1.353, 5.682, 13.791], [5.025, 1.288, 10.21], [0.674, 6.364, 11.178], [9.06, 3.06, 6.526], [9.16, 4.525, 7.17], [2.323, 1.757, 8.397], [9.347, 3.475, 11.359], [3.98, 5.014, 11.762], [1.158, 7.531, 10.139], [2.502, 4.258, 5.167], [5.231, 5.897, 5.389], [8.894, 7.897, 9.434], [8.959, 2.093, 12.094], [0.892, 1.212, 8.918], [1.892, 6.64, 8.959], [5.178, 7.302, 11.111], [7.896, 2.661, 15.758], [6.396, 6.218, 6.533], [1.604, 7.261, 14.279], [6.425, 4.864, 7.47], [9.197, 1.808, 7.559], [7.772, 6.22, 13.287], [5.918, 7.503, 7.389], [6.14, 3.351, 6.893], [2.119, 2.193, 6.844], [5.834, 2.175, 7.963], [2.99, 2.832, 9.415], [3.899, 4.96, 5.817], [4.824, 0.91, 13.372], [10.445, 3.09, 5.586], [4.702, 3.563, 6.144], [9.325, 9.988, 17.181], [2.083, 10.173, 13.313], [8.219, 4.592, 11.224], [5.636, 6.665, 17.684], [6.28, 6.133, 11.047], [3.957, 2.43, 10.683], [4.773, 3.761, 11.132], [8.992, 0.665, 9.945], [7.493, 2.953, 6.011], [2.454, 4.496, 11.8], [8.49, 7.301, 10.89], [10.406, 8.457, 9.63], [10.319, 10.255, 11.996], [9.209, 6.753, 8.377], [0.376, 6.528, 6.559], [5.028, 0.92, 8.628], [7.662, 10.355, 12.247], [9.854, 1.72, 9.042], [5.696, 10.062, 8.127], [9.309, 6.097, 6.929], [1.32, 4.409, 7.54], [1.109, 5.228, 12.211], [7.288, 10.717, 22.884], [3.022, 1.873, 11.847], [2.035, 2.981, 24.649], [5.539, 4.352, 23.174], [5.045, 2.61, 17.221], [1.155, 1.941, 18.546], [3.79, 6.936, 24.277], [1.789, 6.992, 20.61], [2.038, 4.351, 23.176], [2.994, 2.464, 17.25], [9.038, 9.603, 23.177], [5.655, 1.801, 20.211], [5.541, 5.791, 24.7], [7.67, 2.539, 20.573], [0.215, 8.404, 20.454], [7.287, 8.191, 22.692], [0.29, 6.938, 24.277], [0.285, 8.19, 22.692], [9.038, 8.232, 24.65], [0.209, 10.252, 19.498], [9.426, 1.054, 18.381], [5.54, 11.041, 24.699], [0.503, 3.87, 15.044], [4.015, 8.452, 16.456], [9.26, 7.18, 19.67], [9.032, 4.19, 21.06], [2.035, 8.231, 24.652], [2.074, 1.605, 20.829], [2.037, 9.602, 23.178], [7.29, 6.937, 24.276], [3.783, 8.19, 22.693], [9.517, 2.726, 15.644], [0.288, 1.688, 24.274], [0.288, 10.715, 22.886], [0.367, 2.99, 20.432], [7.331, 8.479, 18.408], [7.575, 1.802, 17.083], [3.181, 7.479, 14.07], [0.284, 2.939, 22.69], [7.626, 0.85, 19.288], [3.199, 9.082, 18.975], [8.796, 5.113, 19.129], [9.148, 8.065, 17.587], [9.038, 11.041, 24.7], [3.782, 2.939, 22.691], [5.539, 5.2, 19.202], [0.29, 5.467, 22.887], [2.039, 11.04, 24.701], [2.068, 9.495, 21.057], [5.536, 2.982, 24.645], [5.543, 8.986, 20.914], [3.713, 8.137, 20.654], [2.041, 5.789, 24.702], [3.789, 1.688, 24.275], [9.036, 2.982, 24.646], [3.789, 5.466, 22.886], [5.536, 8.232, 24.648], [9.039, 4.353, 23.174], [0.454, 4.922, 19.252], [7.289, 1.689, 24.273], [3.788, 10.715, 22.887], [9.46, 1.608, 20.749], [3.233, 1.5, 15.516], [5.538, 9.603, 23.176], [3.837, 2.768, 20.601], [7.284, 2.942, 22.69], [5.312, 4.175, 21.046], [7.37, 8.157, 20.445], [9.04, 5.791, 24.7], [8.952, 9.223, 21.099], [7.289, 5.468, 22.884], [1.926, 10.299, 17.34], [1.191, 7.65, 15.768], [5.607, 10.116, 17.607], [2.854, 1.329, 13.692], [9.36, 3.098, 18.8], [4.128, 6.331, 20.1], [1.799, 3.859, 16.448], [7.873, 7.771, 15.935], [7.305, 1.786, 14.5], [2.152, 4.157, 21.031], [7.939, 5.942, 15.251], [8.669, 5.922, 17.319], [3.702, 1.3, 18.887], [9.646, 5.447, 14.978], [2.273, 8.456, 17.222], [2.215, 5.573, 19.397], [0.613, 8.078, 18.324], [2.063, 10.756, 19.39], [6.494, 0.293, 13.761], [3.568, 4.03, 18.893], [5.705, 6.886, 15.08], [3.838, 6.407, 10.914], [5.917, 1.284, 18.26], [6.267, 9.564, 15.042], [5.92, 8.252, 16.768], [2.628, 6.526, 17.893], [7.021, 6.219, 20.066], [7.271, 4.176, 15.622], [7.06, 3.867, 19.052]]}, "run_times": ["melt and quench of 2 cells with the learned potential PET-MAD, 64 runs (172 atoms): 2,526 to 6,703 s each on 4 vCPUs (AMD EPYC, Intel Xeon).", "r²SCAN relaxation, 128 runs (172 atoms): 105 to 1,336 s each on 16 vCPUs (AMD EPYC, Intel Xeon).", "HSE06 single point, 4 runs (172 atoms): 536 to 884 s each on 16 vCPUs (AMD EPYC)."]}